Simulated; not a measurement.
{"formula": "Cu2Sb3", "space_group": "R-3c", "property": "relaxed structure and formation energy", "method": {"name": "r²SCAN", "program": "dft", "known_error": "On compounds other than oxides and halides in our tests, it missed measured formation enthalpies by 0.06 eV per atom and volumes by 1.6% on average. Its competing phases and elements may have used any of our builds. Put on one zero, their energies agreed within 0.13 meV per atom in nine of ten, but about one magnetic run in fifty ended in another state."}, "notes": ["A learned potential took the relaxation's first steps, and DFT finished it. No distortion of lower symmetry was looked for, except any that an order of spins or orbitals brings, so the crystal may be unstable against one.", "The values with spin–orbit coupling rest on a further run, with no atom moved. All the others leave it out.", "The hull is built from a list of measured and predicted phases of these elements, in the same method. Most of those were relaxed by a learned potential and then loosely by DFT, which in a few left the potential's cell as it was.", "In our tests the cohesive energies of 22 transition metals missed by 0.4 eV per atom on average, and a compound carries its elements' errors in proportion.", "The states at the Fermi level are averaged over about 0.1 eV.", "The formation energy is relative to fcc Cu and rhombohedral Sb.", "Our list of phases has no other structure of this formula, so none was compared."], "structure": {"cell": {"a": 7.021, "c": 15.165}, "sites": [["Cu", "12c", 0, 0, 0.1653], ["Sb", "18e", 0.3428, 0, 0.25]], "relaxed_in": "r²SCAN", "before_relaxation": {"source": "a calculated one from the Alexandria database", "space_group": "R-3c", "cell": {"a": 7.095, "c": 15.177}, "sites": [["Cu", "12c", 0, 0, 0.1653], ["Sb", "18e", 0.3435, 0, 0.25]]}}, "values": {"formation_energy_eV_per_atom": 0.108, "energy_above_hull_meV_per_atom": 108, "cohesive_energy_eV_per_atom": 2.98, "band_gap_eV": 0.0, "states_at_fermi_level_per_eV_per_atom": 0.37, "unenhanced_sommerfeld_coefficient_mJ_per_K2_per_mol_of_atoms": 0.86, "density_g_per_cm3": 7.58, "volume_Å3_per_atom": 21.58, "magnetic_order": "none", "formation_energy_with_spin_orbit_eV_per_atom": 0.11, "band_gap_with_spin_orbit_eV": 0.0, "states_at_fermi_level_with_spin_orbit_per_eV_per_atom": 0.36, "dimensions_of_bonding": 3, "is_polar": false, "nearest_neighbours_Å": {"Cu–Cu": 2.57, "Cu–Sb": 2.62}, "neighbours": {"Cu": "1 Cu at 2.57 Å and 6 Sb (3 at 2.62 and 3 at 2.73 Å)", "Sb": "4 Cu (2 at 2.62 and 2 at 2.73 Å)"}, "shortest_distances_of_other_pairs_Å": {"Sb–Sb": 3.42}, "lowest_mixture_of_other_formulas": [{"formula": "Sb", "share_of_atoms": 0.6}, {"formula": "Cu", "share_of_atoms": 0.4}], "energy_above_that_mixture_meV_per_atom": 108}, "notes_on_the_results": {"notes": ["No lower state came from starting with parallel spins."]}, "run_times": {"relaxation_and_ground_state": ["The learned potential PET-MAD, first guess at the structure, which DFT may not use (10 atoms): 8 s on 4 vCPUs (AMD EPYC).", "r²SCAN single point, 5 runs (10 atoms): from 11 s (175 k-points, light settings) to 24 s (484 k-points) on 4 vCPUs (Intel Xeon), summing to 90 s.", "r²SCAN relaxation (10 atoms, 243 k-points, 5 steps): 14 s on 16 vCPUs (Intel Xeon).", "r²SCAN single point with band energies (10 atoms, 6×6×6 k-mesh, bands at 116 k-points): 7 s on 16 vCPUs (Intel Xeon).", "r²SCAN single point with density of states (10 atoms, 80 k-points, 640-point k-mesh for the density of states): 18 s on 4 vCPUs (Intel Xeon).", "r²SCAN+SOC single point with density of states (10 atoms, 80 k-points, 640-point k-mesh for the density of states): 30 s on 16 vCPUs (Intel Xeon).", "Together these used 21 vCPU-minutes."]}}